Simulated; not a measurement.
{"material": "amorphous SiO₂/largely crystalline HfO₂ with an oxide layer of 75% Ta and 25% Mo", "family": "dipole layers between amorphous silica and largely crystalline hafnia", "design": {"dopant": "Mo", "codopant": "Ta", "share": 75}, "added_cations_1e14_per_cm2": {"Mo": 1.81, "Ta": 5.44}, "method": "Learned potentials made this structure. NEP89 quenched the two films, and PET-MAD relaxed them, and then, with every mass set to 25 u, melted the middle of the stack at 5000 K, held it at 3200 K for 4.5 ps, cooled it to 1400 K in 9 ps and then to 100 K, and relaxed it. r²SCAN at 500 eV (PAW, Γ point, dipole correction) then relaxed it for up to 12 steps, towards 0.12 eV/Å. Atoms tagged 0 stayed where the potentials put them, and those tagged 2 moved as one body. The undoped stacks' and crystalline oxides' values were calculated beforehand in the DFT code, with the same PAW files. A threshold shift is the vacuum step of a blank, which is the same stack with a layer of HfO₂, less this stack's.", "check_against_measurements": "This method missed its check: for six elements, differences between mean shifts were 0.32 V off, where 0.25 was allowed and predicting no change gives 0.44. That supports a large change's direction, and not its size. The other quantities are unchecked. No measured shift was compared for Mo.", "limits": "There is no silicon channel, gate metal or fixed charge, and the layer was put at the interface by hand. The potentials have no explicit long-range electrostatics. PET-MAD's energies favour large dipoles more than r²SCAN's do, so it probably exaggerates differences between layers. The slab's free faces can set its gap. The melt's height is fixed by an assumed volume for each oxide, which the added thickness mostly repeats.", "note": "This is one small glass. Its step scatters from glass to glass by 0.6 to 1.2 V, depending on the layer, so only the mean of many is a prediction. A state's shares are as the DFT code divides it among the atoms, and another division would give other shares.", "zero_of_the_shifts": "The blank only adds HfO₂ to HfO₂, which should shift nothing, yet its vacuum step lies 0.26 ± 0.05 V from that of the stack with no layer, for an unknown cause. So the zero of these shifts is unsure by about that much, and those from the blank were mostly more negative than the measured ones.", "threshold_shift_of_all_cells_V": {"mean": -0.332, "standard_error": 0.071, "cells": 123, "mean_from_the_stack_with_no_layer": -0.061}, "r2SCAN": {"vacuum_step_hafnia_less_silica_eV": -0.76, "slab_gap_eV": 2.366, "highest_filled_state_shares": {"O": 0.95, "Si": 0.0, "Hf": 0.05, "Ta": 0.0, "Mo": 0.0}, "lowest_empty_state_shares": {"O": 0.41, "Si": 0.01, "Hf": 0.03, "Ta": 0.03, "Mo": 0.53}, "threshold_shift_V": -0.884, "largest_force_left_eV_per_angstrom": 0.574, "dopants": {"Mo": {"effective_coordination_number": 3.83, "oxygen_bond_angstrom": 1.769, "share_of_its_oxygens_on_Si": 0.12, "share_of_its_oxygens_on_Hf": 0.62}, "Ta": {"effective_coordination_number": 4.67, "oxygen_bond_angstrom": 1.926, "share_of_its_oxygens_on_Si": 0.12, "share_of_its_oxygens_on_Hf": 0.6}}, "Si_O_Si_bridges": 46, "oxygens_on_one_Si": 4, "O_O_bonds": 0}, "structure_from_the_learned_potentials": {"cell_angstrom": [10.5, 10.5, 30.0], "elements": "O Si Si O O Si Si O O Si O O Si O O O O O Si O O O O O O O O O Si O O Si O O O Si Si O O O Si O O O Si O O Si O O Si Si Si O Si O O O O Si O O Si Si Si O Si Si O O O O O O Hf O Hf Hf O O O O Hf Hf O Hf O O O O O O Hf Hf O O Hf Hf O O Hf O O Hf Hf O O O O Hf Hf O O Hf O O Hf O O O O O Hf O O Hf O Hf O Hf O O O O Hf O O O Hf O O O O Hf Ta O Ta Mo Ta O O O Ta O Ta Ta O O O O O O O Mo O O O O O O O O O", "tags": "01110100000101101000111101010101000000001111011110100011100101011101100111221122212122111222121122112212222111121121112212121211122222121122112111111111111111111111111111111", "positions_angstrom": [[0.079, 10.281, 7.621], [8.122, 2.805, 11.536], [8.37, 5.582, 10.625], [0.644, 3.573, 9.743], [1.404, 2.57, 7.417], [7.24, 3.471, 8.971], [5.028, 10.358, 6.985], [2.867, 2.865, 5.307], [10.083, 4.404, 7.641], [9.795, 4.608, 6.029], [2.537, 8.238, 8.389], [7.962, 4.924, 9.166], [1.362, 2.436, 5.796], [8.921, 8.978, 11.567], [4.704, 3.534, 11.874], [9.0, 10.304, 5.462], [9.859, 5.956, 11.18], [5.268, 10.115, 8.564], [1.043, 3.939, 8.217], [8.203, 4.44, 5.678], [8.541, 9.136, 9.047], [6.899, 2.04, 12.261], [1.586, 2.119, 11.86], [0.686, 8.854, 10.151], [4.459, 1.349, 6.682], [0.325, 10.447, 12.408], [0.972, 0.906, 5.405], [3.836, 9.031, 10.754], [0.024, 10.211, 5.983], [1.678, 4.714, 11.82], [4.045, 9.175, 6.452], [5.299, 2.005, 12.053], [6.815, 3.069, 7.461], [0.403, 8.743, 5.462], [2.076, 5.134, 7.822], [9.358, 0.05, 8.673], [3.682, 5.298, 8.044], [0.218, 3.483, 5.269], [10.279, 6.094, 5.579], [7.656, 1.917, 5.342], [4.465, 3.934, 10.309], [6.704, 7.277, 15.359], [7.884, 4.412, 11.657], [3.08, 3.143, 9.999], [0.621, 7.326, 6.202], [4.176, 5.382, 9.618], [8.123, 2.474, 9.928], [5.069, 9.986, 10.187], [6.448, 9.326, 10.69], [2.228, 7.192, 5.992], [10.237, 9.767, 11.083], [4.264, 2.882, 6.153], [7.805, 0.562, 6.207], [8.265, 0.832, 7.752], [0.326, 1.539, 12.66], [4.909, 0.961, 10.862], [5.788, 3.365, 9.653], [6.435, 10.212, 6.203], [4.238, 3.925, 7.41], [0.969, 6.112, 11.366], [4.31, 6.599, 7.29], [1.459, 6.43, 9.866], [3.308, 7.849, 7.0], [1.755, 3.382, 10.898], [1.159, 7.773, 9.041], [9.91, 0.551, 10.094], [7.058, 3.302, 5.89], [7.833, 8.58, 10.42], [8.302, 5.351, 14.191], [5.545, 3.432, 5.273], [0.199, 7.421, 7.787], [9.478, 2.328, 12.276], [5.684, 5.559, 18.869], [9.836, 10.102, 15.934], [4.226, 3.815, 23.206], [0.344, 3.818, 24.68], [9.078, 3.745, 17.939], [5.53, 9.073, 20.612], [5.641, 5.57, 22.723], [3.111, 5.565, 22.918], [2.786, 0.314, 24.728], [9.878, 0.373, 21.098], [6.889, 2.064, 24.306], [0.091, 5.548, 20.427], [8.363, 5.565, 22.918], [6.89, 9.064, 24.306], [2.003, 5.49, 20.42], [9.167, 2.289, 16.291], [5.068, 8.757, 18.545], [8.035, 7.313, 24.73], [5.594, 3.818, 24.678], [5.638, 2.068, 22.72], [3.943, 1.99, 20.219], [1.64, 9.062, 24.307], [5.698, 10.155, 15.47], [4.185, 3.386, 18.614], [1.64, 5.564, 24.308], [4.227, 7.315, 23.207], [7.112, 7.897, 20.528], [9.553, 7.364, 15.603], [1.64, 2.064, 24.306], [0.344, 0.318, 24.679], [9.819, 3.823, 21.157], [9.477, 3.815, 23.206], [9.476, 7.316, 23.206], [0.344, 7.319, 24.682], [0.389, 2.069, 22.722], [7.362, 10.327, 17.321], [1.514, 8.853, 17.035], [6.172, 8.765, 16.778], [3.916, 5.541, 20.093], [3.112, 9.064, 22.918], [7.208, 2.585, 18.274], [5.741, 3.918, 17.445], [8.036, 0.314, 24.728], [7.853, 7.678, 17.608], [7.349, 6.579, 19.177], [2.044, 1.996, 20.211], [2.785, 7.312, 24.73], [3.112, 2.067, 22.917], [4.162, 8.095, 16.224], [8.362, 9.066, 22.918], [0.2, 2.153, 20.603], [2.786, 3.814, 24.731], [6.891, 0.169, 20.101], [9.476, 0.316, 23.205], [4.357, 0.219, 21.074], [2.974, 8.372, 18.223], [4.266, 3.822, 21.086], [4.225, 0.316, 23.205], [5.594, 0.319, 24.679], [0.391, 5.569, 22.723], [8.362, 2.066, 22.916], [5.593, 7.318, 24.681], [0.133, 9.088, 20.549], [0.39, 9.068, 22.722], [9.523, 1.934, 18.952], [4.953, 9.065, 13.152], [6.891, 5.564, 24.307], [5.641, 9.068, 22.723], [4.332, 7.356, 20.909], [9.809, 7.337, 21.003], [8.036, 3.814, 24.73], [10.128, 8.389, 17.295], [3.312, 2.002, 17.02], [4.596, 1.47, 13.398], [1.305, 5.223, 17.341], [10.494, 1.213, 15.903], [4.261, 10.417, 14.346], [1.609, 7.299, 12.256], [3.912, 6.709, 13.502], [1.135, 1.39, 17.188], [3.788, 6.466, 15.349], [2.28, 3.683, 16.833], [7.968, 0.725, 18.768], [3.315, 8.284, 12.469], [3.743, 0.873, 18.431], [2.986, 6.353, 18.193], [2.58, 9.505, 13.633], [4.874, 5.167, 16.026], [9.527, 9.634, 18.836], [0.281, 6.78, 18.382], [0.614, 1.733, 14.256], [8.16, 6.224, 15.602], [8.692, 5.181, 19.352], [2.001, 6.111, 15.7], [7.563, 4.904, 16.906], [0.47, 4.094, 18.798], [10.124, 4.894, 16.528], [7.572, 6.99, 10.541], [3.062, 0.706, 15.651], [4.952, 2.493, 16.292], [1.913, 8.929, 19.807]]}, "structure_after_r2SCAN": {"cell_angstrom": [10.5, 10.5, 30.0], "elements": "O Si Si O O Si Si O O Si O O Si O O O O O Si O O O O O O O O O Si O O Si O O O Si Si O O O Si O O O Si O O Si O O Si Si Si O Si O O O O Si O O Si Si Si O Si Si O O O O O O Hf O Hf Hf O O O O Hf Hf O Hf O O O O O O Hf Hf O O Hf Hf O O Hf O O Hf Hf O O O O Hf Hf O O Hf O O Hf O O O O O Hf O O Hf O Hf O Hf O O O O Hf O O O Hf O O O O Hf Ta O Ta Mo Ta O O O Ta O Ta Ta O O O O O O O Mo O O O O O O O O O", "tags": "01110100000101101000111101010101000000001111011110100011100101011101100111221122212122111222121122112212222111121121112212121211122222121122112111111111111111111111111111111", "positions_angstrom": [[0.079, 10.281, 7.621], [8.156, 2.829, 11.543], [8.426, 5.609, 10.657], [0.676, 3.584, 9.756], [1.404, 2.57, 7.417], [7.261, 3.498, 8.973], [5.028, 10.358, 6.985], [2.867, 2.865, 5.307], [10.083, 4.404, 7.641], [9.795, 4.608, 6.029], [2.537, 8.238, 8.389], [7.988, 4.95, 9.196], [1.362, 2.436, 5.796], [8.93, 9.047, 11.583], [4.752, 3.552, 11.875], [9.0, 10.304, 5.462], [9.914, 6.011, 11.209], [5.268, 10.115, 8.564], [1.043, 3.939, 8.217], [8.203, 4.44, 5.678], [8.547, 9.144, 9.058], [6.938, 2.071, 12.272], [1.594, 2.194, 11.962], [0.674, 8.856, 10.149], [4.459, 1.349, 6.682], [0.385, 10.473, 12.392], [0.972, 0.906, 5.405], [3.877, 9.073, 10.896], [0.024, 10.211, 5.983], [1.735, 4.761, 11.817], [4.045, 9.175, 6.452], [5.337, 2.027, 12.093], [6.815, 3.069, 7.461], [0.403, 8.743, 5.462], [2.076, 5.134, 7.822], [9.358, 0.05, 8.673], [3.682, 5.298, 8.044], [0.218, 3.483, 5.269], [10.279, 6.094, 5.579], [7.656, 1.917, 5.342], [4.479, 3.92, 10.31], [6.475, 7.525, 15.61], [7.968, 4.44, 11.701], [3.098, 3.11, 10.04], [0.621, 7.326, 6.202], [4.164, 5.367, 9.62], [8.143, 2.505, 9.934], [5.074, 10.0, 10.221], [6.461, 9.336, 10.697], [2.228, 7.192, 5.992], [10.26, 9.803, 11.079], [4.264, 2.882, 6.153], [7.805, 0.562, 6.207], [8.265, 0.832, 7.752], [0.338, 1.55, 12.718], [4.949, 0.987, 10.895], [5.809, 3.396, 9.641], [6.435, 10.212, 6.203], [4.238, 3.925, 7.41], [1.032, 6.17, 11.393], [4.31, 6.599, 7.29], [1.481, 6.45, 9.875], [3.308, 7.849, 7.0], [1.775, 3.406, 10.93], [1.16, 7.781, 9.045], [9.931, 0.57, 10.077], [7.058, 3.302, 5.89], [7.853, 8.605, 10.444], [8.031, 5.579, 14.414], [5.545, 3.432, 5.273], [0.199, 7.421, 7.787], [9.498, 2.32, 12.282], [5.598, 5.493, 19.25], [9.802, 10.249, 16.293], [4.268, 4.118, 23.522], [0.386, 4.12, 24.996], [9.222, 3.893, 18.188], [5.676, 9.312, 20.938], [5.683, 5.872, 23.039], [3.154, 5.867, 23.234], [2.828, 0.616, 25.044], [9.883, 0.694, 21.36], [6.931, 2.367, 24.622], [0.024, 5.809, 20.748], [8.405, 5.868, 23.234], [6.932, 9.366, 24.622], [1.958, 5.648, 20.586], [9.15, 2.47, 16.466], [5.186, 8.905, 18.919], [8.077, 7.616, 25.046], [5.637, 4.12, 24.994], [5.68, 2.37, 23.036], [3.986, 2.277, 20.752], [1.683, 9.365, 24.623], [5.79, 10.328, 15.658], [4.616, 2.792, 18.974], [1.682, 5.866, 24.624], [4.269, 7.618, 23.523], [7.092, 7.925, 20.825], [9.436, 7.357, 15.959], [1.682, 2.367, 24.622], [0.386, 0.62, 24.995], [9.771, 4.085, 21.487], [9.519, 4.118, 23.522], [9.518, 7.619, 23.522], [0.386, 7.622, 24.998], [0.432, 2.371, 23.038], [7.354, 10.548, 17.675], [1.453, 8.973, 17.321], [6.155, 9.018, 17.114], [3.889, 5.989, 20.479], [3.155, 9.366, 23.234], [7.386, 2.751, 18.544], [5.811, 3.908, 17.765], [8.078, 0.616, 25.044], [7.725, 7.802, 17.865], [7.221, 6.651, 19.418], [2.099, 2.119, 20.433], [2.827, 7.614, 25.046], [3.154, 2.369, 23.233], [4.154, 8.401, 16.552], [8.404, 9.368, 23.234], [0.263, 2.48, 20.854], [2.828, 4.117, 25.047], [7.052, 0.342, 20.475], [9.518, 0.618, 23.521], [4.438, 0.45, 21.388], [3.003, 8.899, 18.523], [4.196, 4.15, 21.375], [4.267, 0.618, 23.521], [5.636, 0.622, 24.995], [0.433, 5.872, 23.039], [8.404, 2.369, 23.232], [5.636, 7.621, 24.997], [0.146, 9.382, 20.893], [0.432, 9.371, 23.038], [9.691, 2.053, 19.141], [5.017, 9.158, 13.332], [6.933, 5.866, 24.623], [5.683, 9.371, 23.039], [4.325, 7.72, 21.325], [9.844, 7.629, 21.341], [8.078, 4.116, 25.046], [10.121, 8.46, 17.603], [3.366, 1.971, 17.367], [4.684, 1.539, 13.48], [1.519, 5.361, 17.943], [10.436, 1.365, 16.056], [4.357, 10.537, 14.526], [1.7, 7.34, 12.288], [3.862, 6.886, 13.903], [1.225, 1.701, 17.184], [3.932, 6.676, 15.769], [2.626, 3.837, 17.721], [8.113, 0.859, 19.1], [3.376, 8.366, 12.683], [3.485, 0.49, 18.506], [3.14, 6.77, 18.678], [2.636, 9.617, 13.793], [5.013, 5.353, 16.441], [9.525, 9.746, 19.133], [0.28, 6.884, 18.721], [0.481, 1.689, 14.338], [7.898, 6.426, 15.848], [8.7, 5.396, 19.574], [2.222, 6.167, 16.254], [7.633, 5.057, 17.147], [0.45, 4.195, 19.285], [10.519, 4.835, 16.929], [7.622, 7.013, 10.586], [3.159, 0.875, 15.792], [4.958, 2.614, 16.541], [1.884, 9.165, 20.137]]}, "run_times": ["melt and quench of 2 cells with the learned potential PET-MAD, 64 runs (173 atoms): 2,261 to 5,002 s each on 4 vCPUs (AMD EPYC, Intel Xeon).", "r²SCAN relaxation, 128 runs (173 atoms): 143 to 1,154 s each on 16 vCPUs (AMD EPYC, Intel Xeon).", "HSE06 single point, 4 runs (173 atoms): 465 to 1,065 s each on 16 vCPUs (AMD EPYC, Intel Xeon)."]}